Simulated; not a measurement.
{"formula": "Sr5Cr2N6", "space_group": "C2/c", "property": "band gap and magnetic moments under pressure", "method": {"name": "r²SCAN, from cells of slightly less and more volume with the shape and atoms relaxed, at 0 K", "program": "dft", "known_error": "In our tests of r²SCAN on nine mostly stiff crystals without moments, the gap's dE/d ln V was on average 1.0 eV from the measured one and its dE/dP 7 meV per GPa, though a soft crystal's error per GPa can be many times that, and those tests say nothing of a magnet's slopes."}, "notes": ["The remaining notes are on the crystal's structure and ground state.", "r²SCAN can choose the wrong magnetic order, or give one to a crystal that really has none."], "caution": "The crystal's structure or ground state is in some doubt; see the notes after the results.", "structure": {"cell": {"a": 10.252, "b": 6.514, "c": 13.527, "beta": 101.35}, "sites": [["Sr", "4e", 0, 0.1128, 0.25], ["Sr", "8f", 0.0684, 0.2348, 0.9969], ["Sr", "8f", 0.1583, 0.4159, 0.7161], ["Cr", "8f", 0.2246, 0.3628, 0.4277], ["N", "8f", 0.0636, 0.4477, 0.3724], ["N", "8f", 0.1509, 0.0483, 0.6427], ["N", "8f", 0.2234, 0.0668, 0.436]], "relaxed_in": "r²SCAN", "starting_structure": "a calculated one from the Materials Project"}, "values": {"gap_slope_with_pressure_meV_per_GPa": -18.7, "gap_slope_with_log_volume_eV": 1.58, "least_direct_gap_slope_with_log_volume_eV": 1.58, "log_moment_slope_with_log_volume": 1.31, "hydrostatic_bulk_modulus_GPa": 84.7}, "ground_state": {"method": "r²SCAN", "program": "dft", "energy_above_hull_meV_per_atom": 67, "band_gap_eV": 0.23, "magnetic_order": "antiferromagnetic"}, "notes_on_the_results": {"notes": ["With 1% less and more volume (steps of 0.01 in ln V), and the shape and atoms relaxed, in the same magnetic order, the pressure changes by +0.86 and −0.83 GPa, which is a bulk modulus of 84.7 GPa. Each 1% of volume changes a by 0.31%, b by 0.42% and c by 0.24%, and the angles too.", "The r²SCAN gap changes by −16 meV when squeezed and by +15 meV when stretched, so dE/d ln V is 1.58 eV and dE/dP is −18.7 meV per GPa.", "The gap stays direct, so the least direct gap has nearly the same slope.", "The integral of the spin density's size, which is 0.23 μB per atom, changes by −1.31% when squeezed and by +1.31% when stretched, so d ln m/d ln V is 1.31.", "The remaining notes are on the crystal's structure and ground state.", "Calculated moments can open a gap as narrow as this crystal's in one that is really a metal, as r²SCAN's do in TaSe₂, though a real gap may also be wider."]}, "run_times": {"this_property": ["r²SCAN relaxation in a fixed cell, 7 runs (26 atoms, 100 k-points, spin-polarised): from 53 s (2 steps) to 2.4 min (5 steps) on 16 vCPUs (AMD EPYC), summing to 12 min.", "r²SCAN single point with band energies, 3 runs (26 atoms, 100 k-points, bands at 106 k-points, spin-polarised): 80 to 94 s each on 16 vCPUs (AMD EPYC), summing to 4.3 min.", "Together these used 4.3 vCPU-hours."]}}